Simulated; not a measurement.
{"formula": "RbKAgBi", "space_group": "Amm2", "property": "band gap under pressure", "method": {"name": "r²SCAN+rVV10, from cells of slightly less and more volume with the shape and atoms relaxed, at 0 K", "program": "dft", "known_error": "In our tests of r²SCAN on nine mostly stiff crystals without moments, the gap's dE/d ln V was on average 1.0 eV from the measured one and its dE/dP 7 meV per GPa, though a soft crystal's error per GPa can be many times that."}, "notes": ["The slopes leave out spin–orbit coupling, which can change them.", "The remaining notes are on the crystal's structure and ground state.", "The gap in r²SCAN+rVV10 is typically 20 to 30% too narrow, by our tests.", "With spin–orbit coupling a gap in r²SCAN+rVV10 is usually too narrow, so it needn't be nearer the real one than the gap without."], "values": {"gap_slope_with_pressure_meV_per_GPa": 166, "gap_slope_with_log_volume_eV": -2.95, "least_direct_gap_slope_with_log_volume_eV": -2.34, "hydrostatic_bulk_modulus_GPa": 17.8}, "structure": {"cell": {"a": 6.416, "b": 10.816, "c": 8.462}, "sites": [["Rb", "4d", 0, 0.1727, 0], ["K", "4e", 0.5, 0.1708, 0.3057], ["Ag", "4c", 0.2485, 0, 0.6495], ["Bi", "2a", 0, 0, 0.3811], ["Bi", "2b", 0.5, 0, 0.916]], "relaxed_in": "r²SCAN+rVV10", "starting_structure": "a calculated one from the Open Quantum Materials Database"}, "ground_state": {"method": "r²SCAN+rVV10", "program": "dft", "energy_above_hull_meV_per_atom": 5, "band_gap_eV": 1.13, "band_gap_with_spin_orbit_eV": 0.89, "magnetic_order": "none"}, "notes_on_the_results": {"notes": ["With 2% less and more volume (steps of 0.02 in ln V), and the shape and atoms relaxed, the pressure changes by +0.37 and −0.34 GPa, which is a bulk modulus of 17.8 GPa. Each 1% of volume changes a by 0.41%, b by 0.36% and c by 0.23%.", "The r²SCAN+rVV10 gap changes by +59 meV when squeezed and by −59 meV when stretched, so dE/d ln V is −2.95 eV and dE/dP is 166.0 meV per GPa.", "The least direct gap changes by +46 meV when squeezed and by −48 meV when stretched, so its dE/d ln V is −2.34 eV and its dE/dP is 131.4 meV per GPa."]}, "run_times": {"this_property": ["r²SCAN+rVV10 relaxation in a fixed cell, 8 runs (8 atoms, 144 k-points): from 9 s to 20 s (both of those: 4 steps) on 16 vCPUs, summing to 2.0 min.", "r²SCAN+rVV10 single point with band energies, 3 runs (8 atoms, 36 k-points, bands at 39 k-points): 26 to 29 s each on 4 vCPUs (Intel Xeon), summing to 81 s.", "Together these used 38 vCPU-minutes."]}}